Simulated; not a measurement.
{"film": "amorphous In–Zn oxide (In:Zn = 2:1)", "defect": "one added F", "series": "Added F atoms in amorphous In–Zn oxide (In:Zn = 2:1), from site to site", "method": "Plane-wave PAW DFT in our DFT code, at the one k-point (¼, ¼, ¼) and at the film's own fixed lattice. r²SCAN found the structures, with the middle of a smooth cutoff at 330 eV in the searches and then at 540 eV. HSE06, DD-PBE0 and HISS are single points at those structures, at 510 eV. DD-PBE0 has 1/ε∞ = 0.246 of exact exchange, by the film's calculated ε∞, and HISS is a double range-separated hybrid. An even number of electrons was relaxed without spin, and then tested for a lower magnetic state in r²SCAN, but not in the hybrids. \"HSE06, relaxed\" is no single point, but has each structure converged again in HSE06. At each charge DFT relaxed starting structures about the site. Where a first round of those gave a form of the wanted sort, with an even number of electrons, a learned potential proposed more. The lowest form of that sort was taken, which needn't be the lowest in the cell. Where hops were searched, it then settled, step by step, into any lower minimum that it reaches with its charge kept, either over less than 0.2 eV or, if that minimum is no hop away, by a way no higher than its lowest hop. The film wasn't annealed about it. Only the ion F⁻ was searched, between the film's atoms or in the place of an O that it pushes out. The first starts lay within about 3.5 Å of the chosen O, and were followed wherever they relaxed to. A formation energy has the Fermi level at the same method's conduction edge, counts F from ½F₂ at rest, and has Kumagai and Oba's correction for a charge's images. The edges are from a 2×2×2 mesh through Γ. Electrons that spread over more than a quarter of the atoms are the band's, and give no value. Atoms' charges and spins, lengths and harmonic wavenumbers are r²SCAN's, the last with all but the defect's own atoms held. A free energy adds the ideal gases, those atoms' modes and an O₂'s spin states, less the chosen O's three modes for each O of the film that those atoms include or replace, and no other change in the film's vibrations or edges. To see whether the glass itself had relaxed, each of r²SCAN's forms was undone and relaxed, which can miss a gain. A form one hop away wasn't, and may include one. It's the end of a hop that was recorded, and others may end lower. In, Ga and Zn count as bonded to O, F or N within 2.65, 2.35 and 2.5 Å, and to Cl within 0.35 more. Two anions are bonded within 2.1 Å, or 2.3 with Cl. A metal's count of O leaves out an added O₂. Its bond to O is broken or made if it passes that length by 0.15 Å on both sides. Coordinates are in Å from the middle of the defect's anions, or from the O that has most of a lone hole, as are a form's distances to the chosen site and to other forms. The film's change leaves out any atom that is added or taken out, with its bonds.", "film's_making": "The film is modelled by 8 cubic, periodic and stoichiometric cells of 168 atoms, with no surface and no hydrogen of their own. A learned potential cooled each from a melt, at 30 K/ps from 1,900 to 700 K, at no pressure. Most compositions were cooled more slowly, but those like this one then tend to crystallise. r²SCAN relaxed the cells to zero pressure, though a cube keeps a shear stress of about 1 GPa, and aged them: it put a vacancy (neutral, and +2) or a proton at each O, or a hydride beside each metal atom, relaxed, undid that and relaxed again, and kept any form that was over 0.04 eV lower with no O–O or metal–metal bond. A wider search can still find lower ones. A sputtered or ALD film isn't made so, and its structure may differ.", "known_errors": "At 30 sites of ten such defects in three compositions, r²SCAN's search was repeated with up to twice the starts and other random shakes. Of their 55 forms, 51 kept their energy within 0.05 eV. The other four differed by 0.3 to 0.5 eV (20 to 35% of r²SCAN's mean gap), two each way, so a search can miss a lower form. In cells four times as large, relaxed again in r²SCAN at the lower cutoff and with no new search, 55 formation energies moved by 0.13 eV, and 39 levels by 0.12 (root mean squares; both about 9% of that gap). Those of charged added O, of two holes and of two trapped electrons moved by up to 0.5. At the same structures, 16 r²SCAN levels differed in VASP by 0.04 eV, and 47 formation energies by 0.08 (root mean squares; 3 and 6% of that gap).", "lab_check": "No energy or level of this defect in an amorphous film was compared with a measurement, so those and their trends with composition are unchecked. In crystals, the enthalpies of making ZnF₂ and GaF₃ from their metals' oxides and F₂, with O₂ given off, were compared with measured ones, at 298 K and with r²SCAN's harmonic modes. HSE06's were 2.5% off (0.05 eV for each F; a root mean square), within our bar of 0.2 eV, r²SCAN's and DD-PBE0's 3%, and HISS's 6%. HSE06's gap of amorphous InGaZnO₄ is 21% under measured ones, and DD-PBE0's and HISS's are 8 to 9% over.", "cell": {"atoms": "In48 Zn24 O96", "side_Å": 12.98, "film's_density_g/cm³": 6.48}, "site": "cell 5, site 141, an O that was chosen at random, apart from its cell's others", "cell's_gap_eV": {"r²SCAN": 0.92, "HSE06": 1.98, "DD-PBE0": 2.63, "HISS": 2.87, "HSE06, relaxed": 2.05}, "calculated_static_permittivity_in_the_correction": 14.2, "charges": [{"charge": "−1", "starting_structures": "45", "it_is": "a fluoride ion", "its_anions": [{"atom": "F", "its_metals_(and_how_many_O_each_has)": "Zn at 1.95 Å (3 O), In at 2.30 Å (5 O), Zn at 2.47 Å (4 O)", "Bader_charge_e": -0.8}], "from_the_chosen_site_Å": 3.18, "film's_change": {"furthest_move": "O by 1.92 Å", "move_over_0.5_Å": "4 O and 1 Zn", "bonds_broken": "2 In–O and 3 Zn–O", "bonds_made": "1 In–O and 1 Zn–O"}, "atoms_within_3.5_Å_xyz": "F 0.00 0.00 0.00; Zn 1.58 1.05 -0.49; In -2.09 0.93 -0.12; Zn -1.56 -1.87 0.42; O -2.32 -0.98 -1.11; O -2.40 -0.34 1.57; O -1.20 2.32 -1.29; O 2.42 -0.16 -1.83; O 0.16 0.71 2.99; O 2.87 0.85 1.08; O -0.57 -2.50 1.90; O 1.50 2.97 -0.10; O -1.83 2.50 1.31; O 2.13 -2.62 0.04; O -0.26 -2.62 -2.29", "its_own_atoms'_wavenumbers_cm⁻¹": [377, 215, 163], "formation_energy_eV": {"r²SCAN": -3.02, "HSE06": -3.04, "DD-PBE0": -3.33, "HISS": -3.83, "HSE06, relaxed": -3.08}, "of_which_the_images'_correction_in_r²SCAN_eV": 0.11, "to_add_for_a_free_energy_eV": {"against": "1 bar of F₂", "100 °C": 0.31}}], "notes": ["At charge −1, this is the form into which it settled while its hops were searched, 0.12 eV under the first search's lowest in r²SCAN.", "At charge −1, the film doesn't go back once the defect is undone, but in r²SCAN stays 0.06 eV over where it began."], "note_on_the_runs": "A run of rough relaxations has up to four, with the time of all and the steps of the longest.", "run_times": ["rough r²SCAN relaxations of a search, in our DFT code, 16 runs (168 to 169 atoms): 60 to 1,180 s each on 4 vCPUs (AMD EPYC, AMD EPYC 9755, Intel Xeon).", "relaxations with a learned potential, and not DFT (169 atoms): 6 s on one shared H100.", "r²SCAN relaxation and single point, in our DFT code, 5 runs (168 to 169 atoms): 171 to 464 s each on 8 vCPUs (AMD EPYC, AMD EPYC 9755, Intel Xeon).", "single points in HSE06, DD-PBE0, HISS, with the search for lower states, in our DFT code, 2 runs (169 atoms): 39 to 46 s each on one H100.", "HSE06 relaxation and single point, in our DFT code, 2 runs (169 atoms): 22 to 28 s each on one H100.", "r²SCAN force constants by finite differences, in our DFT code, 3 runs (168 to 169 atoms): 153 to 488 s each on 8 vCPUs (AMD EPYC, AMD EPYC 9755, Intel Xeon).", "the molecule F₂ in each method, with its modes, in our DFT code (2 atoms): 208 s on 8 vCPUs (AMD EPYC 9755).", "single points in HSE06, DD-PBE0, HISS, with the search for lower states, in our DFT code (168 atoms): 37 s on one H200.", "HSE06 relaxation and single point, in our DFT code (168 atoms): 25 s on one H200.", "single points in r²SCAN, HSE06, DD-PBE0, HISS, with the search for lower states, in our DFT code (168 atoms): 121 s on one H200.", "single points in HSE06, with the search for lower states, in our DFT code (168 atoms): 36 s on one H200."]}